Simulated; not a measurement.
{"formula": "KNpGeBr6", "space_group": "P-31c", "property": "effective masses", "method": {"name": "r²SCAN+rVV10 without spin–orbit coupling or phonons, as the bare bands' conductivity masses, averaged over each edge's carriers at 300 K", "program": "The DFT code and BoltzTraP2 26.3.1"}, "notes": ["A carrier's mass is the harmonic mean over directions.", "The distance to the next band is the least at one k-point, among the states within 0.1 eV of the edge.", "A density-of-states mass is that of one band with both spins which would hold as many carriers.", "The moments are held in their order, which a real crystal may have lost at 300 K. Another order, even of nearly the same energy, can halve or double a heavy mass.", "Values are capped at 50 mₑ. A heavier mass is only rough, and the interpolation's noise can make it far too light.", "In reality an actinide's 5f bands are much changed by spin–orbit coupling and by correlation, which are left out, so the figures for any edge that is made of them are only a rough guide.", "The remaining notes are on the crystal's structure and ground state.", "A partly filled 5f shell has several states in r²SCAN, and a calculation can end in one that is up to 0.1 eV per atom above the lowest, with another gap and another ranking of the magnetic orders.", "The ground state's moments on neptunium are the spins alone, without the orbital moments that spin–orbit coupling brings. The real moments on neptunium, and their order, may be quite different, or they may vanish.", "r²SCAN puts the filled 5f levels of neptunium too high and the empty ones too low, so the real gap may be much wider than r²SCAN's, as it was by 1.5 to 2 eV in our tests of three dioxides.", "r²SCAN+rVV10 can choose the wrong magnetic order, or give one to a crystal that really has none."], "caution": "Some of these results are doubtful; see the notes after them.", "structure": {"cell": {"a": 7.325, "c": 13.72}, "sites": [["K", "2b", 0, 0, 0], ["Np", "2c", "1/3", "2/3", 0.25], ["Ge", "2d", "2/3", "1/3", 0.25], ["Br", "12i", 0.0093, 0.3731, 0.6298]], "relaxed_in": "r²SCAN+rVV10", "starting_structure": "a calculated one from the Alexandria database"}, "values": {"electron_mass_mₑ": "over 50", "electron_masses_by_direction_mₑ": {"in the ab plane": "over 50", "along c": "over 50"}, "electron_density_of_states_mass_mₑ": 18, "effective_density_of_conduction_states_at_300_K_per_cm3": 1.9e+21, "conduction_bottom_at": "Γ", "distance_to_the_next_conduction_band_of_its_spin_eV": 0.0, "distance_to_the_conduction_bottom_of_the_other_spin_eV": 0.75, "hole_mass_mₑ": "over 50", "hole_masses_by_direction_mₑ": {"in the ab plane": "over 50", "along c": "over 50"}, "hole_density_of_states_mass_mₑ": 19, "effective_density_of_valence_states_at_300_K_per_cm3": 2e+21, "valence_top_at": "Γ", "distance_to_the_next_valence_band_of_its_spin_eV": 0.0, "distance_to_the_valence_top_of_the_other_spin_eV": 1.34}, "ground_state": {"method": "r²SCAN+rVV10", "program": "dft", "energy_above_hull_meV_per_atom": 55, "magnetic_order": "ferromagnetic", "kind_of_order_is_decided_in_this_method": false}, "notes_on_the_results": {"notes": ["Electrons, whose edge lies at Γ: 240 mₑ in the ab plane and 790 along c, with a harmonic mean of 310. Their density-of-states mass, that of one band with both spins which would hold as many carriers as all their valleys do, is 17.7 mₑ. At the edge's own wavevector, the next band of its spin lies 0.01 eV higher. Among the states within 0.1 eV of the edge, that vertical distance falls to zero. The other spin's edge lies about 0.75 eV higher.", "Holes, whose edge lies at Γ: 430 mₑ in the ab plane and 170 along c, with a harmonic mean of 280. Their density-of-states mass, that of one band with both spins which would hold as many carriers as all their valleys do, is 18.8 mₑ. At the edge's own wavevector, the next band of its spin lies 0.04 eV lower. Among the states within 0.1 eV of the edge, that vertical distance falls to zero. The other spin's edge lies about 1.34 eV lower.", "The gap of these bands, 1.91 eV, is well under HSE06's, 3.76, so their edges may be other states than the real ones, or have other shapes.", "The interpolation failed our checks on a uniform k-mesh of 108 points, so these masses are from one of 320, with any finer points near the band edges.", "The remaining notes are on the crystal's structure and ground state.", "The magnetic order is undecided, since the lowest states are too close to rank with confidence. The spins lie 7.3 Å or more apart and hardly couple, so they would be paramagnetic at all but the lowest temperatures."], "on_the_method": {"known_error": "We have no test on magnets or on bands as narrow as its electrons' and holes', whose masses depend strongly on the functional, and whose real carriers often hop as small polarons."}}, "run_times": {"this_property": ["r²SCAN+rVV10 single point with band energies, 10 runs (18 atoms, 75 k-points, spin-polarised): from 69 s (bands at 1 k-point) to 13 min (bands at 320 k-points) on 16 vCPUs (Intel Xeon), summing to 51 min.", "BoltzTraP2, band interpolation and Boltzmann transport, 2 runs (18 atoms, 14 bands): 5 s (17 irreducible k-points) and 6 s (40 irreducible k-points) on 4 vCPUs (AMD EPYC).", "Together these used 14 vCPU-hours."]}}